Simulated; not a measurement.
{"material": "amorphous SiO₂/largely crystalline HfO₂ with an oxide layer of 50% Ga and 50% Li", "family": "dipole layers between amorphous silica and largely crystalline hafnia", "design": {"dopant": "Li", "codopant": "Ga", "share": 50}, "added_cations_1e14_per_cm2": {"Ga": 3.63, "Li": 3.63}, "method": "Learned potentials made this structure. NEP89 quenched the two films, and PET-MAD relaxed them, and then, with every mass set to 25 u, melted the middle of the stack at 5000 K, held it at 3200 K for 4.5 ps, cooled it to 1400 K in 9 ps and then to 100 K, and relaxed it. r²SCAN at 500 eV (PAW, Γ point, dipole correction) then relaxed it for up to 12 steps, towards 0.12 eV/Å. Atoms tagged 0 stayed where the potentials put them, and those tagged 2 moved as one body. The undoped stacks' and crystalline oxides' values were calculated beforehand in the DFT code, with the same PAW files. A threshold shift is the vacuum step of a blank, which is the same stack with a layer of HfO₂, less this stack's.", "check_against_measurements": "This method missed its check: for six elements, differences between mean shifts were 0.32 V off, where 0.25 was allowed and predicting no change gives 0.44. That supports a large change's direction, and not its size. The other quantities are unchecked. No measured shift was compared for Ga. No measured shift was compared for Li.", "limits": "There is no silicon channel, gate metal or fixed charge, and the layer was put at the interface by hand. The potentials have no explicit long-range electrostatics. PET-MAD's energies favour large dipoles more than r²SCAN's do, so it probably exaggerates differences between layers. The slab's free faces can set its gap. The melt's height is fixed by an assumed volume for each oxide, which the added thickness mostly repeats.", "note": "This is one small glass. Its step scatters from glass to glass by 0.6 to 1.2 V, depending on the layer, so only the mean of many is a prediction. A state's shares are as the DFT code divides it among the atoms, and another division would give other shares.", "zero_of_the_shifts": "The blank only adds HfO₂ to HfO₂, which should shift nothing, yet its vacuum step lies 0.26 ± 0.05 V from that of the stack with no layer, for an unknown cause. So the zero of these shifts is unsure by about that much, and those from the blank were mostly more negative than the measured ones.", "threshold_shift_of_all_cells_V": {"mean": -0.603, "standard_error": 0.082, "cells": 127, "mean_from_the_stack_with_no_layer": -0.336}, "r2SCAN": {"vacuum_step_hafnia_less_silica_eV": -1.543, "slab_gap_eV": 3.337, "highest_filled_state_shares": {"O": 0.94, "Si": 0.02, "Hf": 0.03, "Li": 0.0, "Ga": 0.01}, "lowest_empty_state_shares": {"O": 0.44, "Si": 0.0, "Hf": 0.55, "Li": 0.0, "Ga": 0.0}, "threshold_shift_V": 0.593, "largest_force_left_eV_per_angstrom": 0.068, "dopants": {"Ga": {"effective_coordination_number": 4.53, "oxygen_bond_angstrom": 1.898, "share_of_its_oxygens_on_Si": 0.35, "share_of_its_oxygens_on_Hf": 0.76}, "Li": {"effective_coordination_number": 2.8, "oxygen_bond_angstrom": 1.939, "share_of_its_oxygens_on_Si": 1.0, "share_of_its_oxygens_on_Hf": 0.5}}, "Si_O_Si_bridges": 38, "oxygens_on_one_Si": 20, "O_O_bonds": 0}, "structure_from_the_learned_potentials": {"cell_angstrom": [10.5, 10.5, 28.0], "elements": "O O O O Si O O Si O O O Si O O Si O O Si O O O O O O O O O O Si O Si O Si O O Si O Si O O O O Si O Si O O Si O O Si Si Si O O Si O O O O O Si Si O Si Si O Si Si Si O O O O O O O O O O Hf Hf Hf Hf Hf O Hf O O Hf Hf O O O O O O O O Hf O O O Hf Hf O Hf O O Hf Hf O Hf O O Hf O O O O O O Hf O O Hf Hf Hf O O Hf Hf Hf O Hf O O O O O O O O O O Li O O O Ga O Li Ga O O O Ga Li Ga Li", "tags": "0100001010110000100011001011011001110111011010101010100011111110001101102121212122212111221212222211221212211112222121111221121121112222111112211111111111111111", "positions_angstrom": [[1.927, 1.31, 7.714], [4.491, 7.941, 9.533], [3.949, 4.829, 5.942], [0.362, 1.265, 5.593], [1.901, 1.433, 6.081], [4.692, 8.739, 5.458], [0.83, 4.572, 14.41], [2.369, 4.428, 6.072], [1.762, 7.332, 16.961], [0.579, 6.617, 7.516], [4.481, 0.979, 11.928], [3.413, 7.839, 10.769], [9.398, 4.539, 7.294], [5.057, 4.369, 8.143], [8.849, 8.543, 6.138], [2.846, 0.21, 5.566], [0.842, 10.08, 12.236], [0.757, 1.27, 8.83], [10.086, 7.746, 5.417], [2.122, 8.178, 5.937], [9.722, 8.656, 10.565], [9.321, 3.079, 11.304], [7.41, 8.107, 5.505], [7.438, 3.297, 8.519], [3.261, 4.421, 13.22], [5.612, 6.641, 6.752], [3.959, 8.923, 11.802], [5.716, 9.789, 13.526], [5.364, 5.053, 6.712], [9.413, 6.15, 15.58], [1.718, 3.84, 13.303], [6.166, 9.104, 7.576], [8.04, 3.655, 7.042], [1.129, 4.166, 11.833], [0.004, 5.018, 9.626], [6.732, 5.371, 12.0], [9.86, 1.13, 8.025], [5.966, 4.34, 16.873], [10.035, 7.141, 13.151], [0.843, 2.574, 9.742], [2.357, 2.89, 5.519], [7.444, 4.191, 12.942], [3.811, 5.957, 12.918], [6.804, 4.389, 6.231], [10.284, 4.775, 15.631], [1.598, 4.3, 7.528], [5.291, 2.436, 9.882], [5.981, 8.136, 6.269], [7.059, 1.288, 11.509], [1.528, 5.65, 5.318], [5.634, 1.121, 10.754], [9.491, 1.085, 6.438], [6.047, 3.74, 9.294], [8.904, 10.156, 5.987], [3.611, 9.394, 7.764], [0.962, 7.053, 5.999], [1.848, 8.205, 10.45], [3.113, 10.258, 13.876], [6.314, 4.707, 10.554], [0.905, 10.423, 9.657], [5.437, 5.785, 12.917], [0.721, 9.338, 10.838], [4.33, 10.069, 12.853], [8.875, 8.168, 7.712], [4.966, 9.235, 8.655], [0.256, 5.11, 8.031], [2.003, 2.27, 13.566], [0.143, 3.709, 10.662], [3.306, 9.262, 6.165], [6.313, 7.415, 16.118], [5.518, 10.372, 9.695], [8.444, 2.309, 6.218], [2.557, 6.602, 22.62], [2.577, 0.022, 19.032], [2.553, 1.353, 22.623], [9.554, 7.327, 18.356], [6.055, 9.042, 22.679], [2.081, 2.595, 18.41], [4.302, 1.392, 20.669], [3.201, 9.933, 16.436], [9.556, 5.231, 21.149], [4.306, 2.645, 22.253], [0.806, 7.894, 22.25], [9.268, 1.581, 15.867], [7.804, 7.895, 22.25], [3.114, 6.978, 13.916], [0.814, 6.271, 18.263], [9.977, 2.413, 17.857], [7.804, 1.395, 20.668], [0.806, 2.644, 22.251], [0.933, 0.981, 18.213], [2.556, 9.042, 22.682], [4.783, 7.599, 15.847], [0.807, 4.116, 20.862], [0.801, 1.393, 20.667], [2.556, 3.794, 22.68], [9.554, 6.599, 22.621], [7.803, 6.644, 20.666], [6.622, 5.763, 16.352], [8.226, 2.306, 12.782], [6.054, 6.601, 22.621], [9.556, 3.79, 22.674], [2.625, 5.429, 19.074], [2.558, 10.481, 21.154], [2.809, 8.224, 15.53], [6.055, 1.352, 22.623], [6.055, 5.231, 21.15], [0.59, 4.792, 17.012], [7.7, 1.491, 17.436], [7.919, 6.21, 18.498], [4.309, 9.934, 18.019], [7.805, 9.368, 20.863], [6.055, 10.481, 21.153], [9.556, 9.039, 22.674], [6.056, 3.793, 22.677], [8.424, 2.792, 18.902], [4.303, 6.642, 20.664], [8.786, 9.936, 16.066], [9.342, 4.823, 19.095], [9.134, 3.606, 15.487], [6.009, 5.809, 19.159], [4.305, 4.115, 20.863], [4.305, 7.893, 22.251], [7.042, 7.91, 17.556], [9.548, 0.034, 18.938], [7.806, 2.645, 22.251], [7.814, 9.855, 17.911], [9.606, 8.046, 14.789], [4.305, 9.366, 20.864], [5.916, 3.267, 15.699], [1.181, 0.388, 14.025], [3.865, 2.923, 18.815], [9.557, 10.48, 21.151], [0.809, 9.367, 20.864], [2.556, 5.23, 21.15], [7.805, 4.117, 20.862], [7.413, 1.326, 14.655], [7.587, 6.68, 11.642], [6.181, 10.265, 19.06], [4.159, 8.056, 18.328], [0.904, 8.992, 14.877], [9.556, 1.348, 22.623], [0.804, 6.642, 20.666], [6.133, 10.153, 16.418], [9.839, 1.493, 13.854], [10.071, 7.578, 8.933], [0.684, 0.925, 16.167], [3.45, 6.345, 11.363], [7.175, 3.996, 17.95], [8.817, 7.936, 12.077], [4.526, 4.482, 17.616], [7.811, 4.94, 14.762], [6.14, 1.513, 16.267], [4.776, 1.666, 17.684], [7.348, 7.896, 14.992], [8.599, 9.307, 13.366], [4.247, 6.351, 18.754], [8.456, 9.396, 8.986], [7.192, 9.839, 14.567], [3.834, 2.476, 13.021]]}, "structure_after_r2SCAN": {"cell_angstrom": [10.5, 10.5, 28.0], "elements": "O O O O Si O O Si O O O Si O O Si O O Si O O O O O O O O O O Si O Si O Si O O Si O Si O O O O Si O Si O O Si O O Si Si Si O O Si O O O O O Si Si O Si Si O Si Si Si O O O O O O O O O O Hf Hf Hf Hf Hf O Hf O O Hf Hf O O O O O O O O Hf O O O Hf Hf O Hf O O Hf Hf O Hf O O Hf O O O O O O Hf O O Hf Hf Hf O O Hf Hf Hf O Hf O O O O O O O O O O Li O O O Ga O Li Ga O O O Ga Li Ga Li", "tags": "0100001010110000100011001011011001110111011010101010100011111110001101102121212122212111221212222211221212211112222121111221121121112222111112211111111111111111", "positions_angstrom": [[1.927, 1.31, 7.714], [4.534, 7.896, 9.477], [3.949, 4.829, 5.942], [0.362, 1.265, 5.593], [1.901, 1.433, 6.081], [4.692, 8.739, 5.458], [0.925, 4.531, 14.305], [2.369, 4.428, 6.072], [1.833, 7.272, 16.806], [0.579, 6.617, 7.516], [4.551, 0.965, 11.915], [3.426, 7.794, 10.678], [9.398, 4.539, 7.294], [5.057, 4.369, 8.143], [8.849, 8.543, 6.138], [2.846, 0.21, 5.566], [0.932, 9.985, 12.165], [0.757, 1.27, 8.83], [10.086, 7.746, 5.417], [2.122, 8.178, 5.937], [9.758, 8.631, 10.489], [9.382, 3.12, 11.304], [7.41, 8.107, 5.505], [7.438, 3.297, 8.519], [3.372, 4.391, 13.153], [5.612, 6.641, 6.752], [3.916, 8.924, 11.69], [5.795, 9.661, 13.359], [5.364, 5.053, 6.712], [9.496, 6.102, 15.478], [1.831, 3.806, 13.21], [6.166, 9.104, 7.576], [8.04, 3.655, 7.042], [1.244, 4.166, 11.754], [0.013, 5.035, 9.622], [6.778, 5.356, 11.944], [9.86, 1.13, 8.025], [6.056, 4.296, 16.694], [10.135, 7.116, 13.046], [0.853, 2.577, 9.723], [2.357, 2.89, 5.519], [7.468, 4.175, 12.892], [3.879, 5.936, 12.828], [6.804, 4.389, 6.231], [10.366, 4.723, 15.509], [1.598, 4.3, 7.528], [5.288, 2.408, 9.837], [5.981, 8.136, 6.269], [7.116, 1.308, 11.432], [1.528, 5.65, 5.318], [5.673, 1.117, 10.718], [9.491, 1.085, 6.438], [6.041, 3.723, 9.274], [8.904, 10.156, 5.987], [3.611, 9.394, 7.764], [0.962, 7.053, 5.999], [1.865, 8.138, 10.317], [3.206, 10.196, 13.82], [6.306, 4.68, 10.535], [0.928, 10.418, 9.633], [5.503, 5.829, 12.854], [0.766, 9.278, 10.756], [4.39, 10.012, 12.758], [8.875, 8.168, 7.712], [4.966, 9.235, 8.655], [0.256, 5.11, 8.031], [2.11, 2.236, 13.463], [0.195, 3.73, 10.638], [3.306, 9.262, 6.165], [6.396, 7.369, 15.967], [5.549, 10.345, 9.697], [8.444, 2.309, 6.218], [2.661, 6.57, 22.43], [2.672, -0.016, 18.872], [2.657, 1.321, 22.433], [9.645, 7.307, 18.188], [6.159, 9.01, 22.489], [2.186, 2.543, 18.204], [4.406, 1.36, 20.479], [3.26, 9.913, 16.329], [9.659, 5.199, 20.958], [4.409, 2.614, 22.063], [0.91, 7.862, 22.06], [9.361, 1.528, 15.719], [7.908, 7.863, 22.06], [3.162, 6.956, 13.811], [0.898, 6.216, 18.105], [10.074, 2.354, 17.695], [7.908, 1.363, 20.478], [0.909, 2.612, 22.061], [1.045, 0.925, 18.026], [2.66, 9.011, 22.492], [4.863, 7.547, 15.726], [0.91, 4.084, 20.672], [0.905, 1.362, 20.477], [2.659, 3.762, 22.49], [9.658, 6.567, 22.431], [7.906, 6.613, 20.476], [6.726, 5.718, 16.192], [8.272, 2.304, 12.72], [6.157, 6.57, 22.43], [9.659, 3.758, 22.484], [2.733, 5.375, 18.887], [2.661, 10.449, 20.964], [2.88, 8.207, 15.399], [6.159, 1.321, 22.433], [6.159, 5.199, 20.96], [0.683, 4.718, 16.881], [7.787, 1.446, 17.281], [8.022, 6.17, 18.292], [4.409, 9.901, 17.87], [7.908, 9.336, 20.673], [6.159, 10.45, 20.963], [9.66, 9.007, 22.484], [6.16, 3.761, 22.487], [8.522, 2.748, 18.722], [4.407, 6.611, 20.474], [8.881, 9.885, 15.921], [9.44, 4.788, 18.904], [9.208, 3.561, 15.339], [6.11, 5.767, 18.963], [4.409, 4.084, 20.673], [4.408, 7.861, 22.06], [7.128, 7.872, 17.398], [9.657, -0.011, 18.763], [7.909, 2.614, 22.061], [7.923, 9.8, 17.757], [9.701, 8.01, 14.679], [4.409, 9.334, 20.674], [5.984, 3.224, 15.521], [1.272, 0.358, 13.908], [3.947, 2.917, 18.626], [9.66, 10.449, 20.961], [0.913, 9.335, 20.674], [2.659, 5.199, 20.96], [7.908, 4.086, 20.672], [7.482, 1.281, 14.524], [7.672, 6.623, 11.549], [6.288, 10.231, 18.889], [4.24, 8.026, 18.178], [0.982, 8.968, 14.783], [9.659, 1.317, 22.433], [0.908, 6.61, 20.476], [6.224, 10.114, 16.254], [9.92, 1.448, 13.725], [10.063, 7.55, 8.903], [0.775, 0.878, 16.003], [3.49, 6.306, 11.282], [7.25, 3.926, 17.776], [8.882, 7.887, 11.989], [4.612, 4.462, 17.418], [7.914, 4.942, 14.645], [6.227, 1.478, 16.115], [4.88, 1.651, 17.529], [7.437, 7.841, 14.85], [8.681, 9.274, 13.25], [4.349, 6.312, 18.551], [8.465, 9.401, 8.97], [7.256, 9.78, 14.422], [3.969, 2.46, 13.046]]}, "run_times": ["melt and quench of 2 cells with the learned potential PET-MAD, 64 runs (160 atoms): 3,092 to 6,317 s each on 4 vCPUs (AMD EPYC, Intel Xeon).", "r²SCAN relaxation, 128 runs (160 atoms): 94 to 675 s each on 16 vCPUs (AMD EPYC, Intel Xeon).", "HSE06 single point, 4 runs (160 atoms): 408 to 799 s each on 16 vCPUs (AMD EPYC, Intel Xeon)."]}